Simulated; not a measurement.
{"formula": "Fr2P2S6", "space_group": "Immm", "property": "spin–orbit splittings at the band edges", "method": {"name": "r²SCAN with spin–orbit coupling", "program": "dft", "known_error": "In our tests on 11 semiconductors with no atom heavier than tellurium, r²SCAN's split-off energies were typically 5% under the measured ones (in Carrier and Wei, arXiv:cond-mat/0403409), while its gaps are usually too narrow, and its spin splittings have had only one test against measurement (Sakano et al., arXiv:1205.3005)."}, "notes": ["The bands, and so the gap, were made self-consistent with spin–orbit coupling, with no atom moved.", "The crystal has an inversion, which with time reversal keeps every level twofold, so no band's spins are split.", "Coordinates of k are in the reciprocal axes of the conventional cell.", "The remaining notes are on the crystal's structure and ground state.", "Nearly all the compounds of Fr from which the hull is built are copies of like elements' compounds, so a missing competing phase is likelier than usual.", "The gap in r²SCAN+rVV10 is typically 20 to 30% too narrow, by our tests."], "structure": {"cell": {"a": 7.252, "b": 8.924, "c": 9.582}, "sites": [["Fr", "4g", 0, 0.2648, 0], ["P", "4i", 0, 0, 0.3447], ["S", "4h", 0, 0.1747, 0.5], ["S", "8m", 0.2339, 0, 0.2393]], "relaxed_in": "r²SCAN+rVV10", "starting_structure": "a guess, made by putting other elements into another crystal's structure, with its cell estimated from like compounds, by learned potentials and a fit to DFT's volumes"}, "values": {"r²SCAN_gap_without_the_coupling_eV": 2.22, "r²SCAN_gap_with_the_coupling_eV": 2.22, "valence_top_at": "near k = (0, 0, 0.25)", "conduction_bottom_at": "zone-boundary point k = (0, 0.5, 0.5)", "valence_spin_splitting_meV": 0, "valence_spin_splitting_coefficient_α_eV_Å": 0, "conduction_spin_splitting_meV": 0, "conduction_spin_splitting_coefficient_α_eV_Å": 0}, "ground_state": {"method": "r²SCAN+rVV10", "program": "dft", "energy_above_hull_meV_per_atom": 0, "magnetic_order": "none"}, "notes_on_the_results": {"notes": ["Without the coupling, neither edge is a threefold level that lies clear of the other bands, so no split-off energy is given."]}, "run_times": {"this_property": ["r²SCAN single point, 2 runs (10 atoms): 13 s (32 k-points) and 33 s (5×5×5 k-mesh) on 4 vCPUs (Intel Xeon).", "r²SCAN single point with band energies, 2 runs (10 atoms, 32 k-points): 19 s (bands at 17 k-points) and 34 s (bands at 54 k-points) on 4 vCPUs (Intel Xeon).", "r²SCAN+SOC single point with band energies (10 atoms, 32 k-points, with a search for the band edges over many further k-points): 2.8 min on 16 vCPUs (Intel Xeon).", "Together these used 52 vCPU-minutes."]}}